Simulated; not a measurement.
{"formula": "RbLiGa2Cl8", "space_group": "R-3", "property": "effective masses", "method": {"name": "r²SCAN+rVV10 without spin–orbit coupling or phonons, as the bare bands' conductivity masses, averaged over each edge's carriers at 300 K", "program": "The DFT code and BoltzTraP2 26.3.1", "known_error": "We have no test on bands as narrow as its holes', whose masses depend strongly on the functional, and whose real carriers often hop as small polarons, while in our tests the electrons' masses of 12 semiconductors were 8% off HSE06's."}, "notes": ["A carrier's mass is the harmonic mean over directions.", "The distance to the next band is the least at one k-point, among the states within 0.1 eV of the edge.", "Spin–orbit coupling splits a degenerate valence top, and can make the holes' density-of-states mass lighter.", "The remaining notes are on the crystal's structure and ground state.", "The gap of a halide in r²SCAN+rVV10 is typically 25 to 35% too narrow, by our tests."], "values": {"electron_mass_mₑ": 0.64, "electron_masses_by_direction_mₑ": {"in the ab plane": 0.6, "along c": 0.74}, "electron_density_of_states_mass_mₑ": 0.62, "effective_density_of_conduction_states_at_300_K_per_cm3": 1.2e+19, "conduction_bottom_at": "Γ", "distance_to_the_next_conduction_band_eV": 0.48, "hole_mass_mₑ": 10, "hole_masses_by_direction_mₑ": {"in the ab plane": 9.1, "along c": 14}, "hole_density_of_states_mass_mₑ": 21, "effective_density_of_valence_states_at_300_K_per_cm3": 2.4e+21, "valence_top_at": "Γ", "distance_to_the_next_valence_band_eV": 0.0}, "structure": {"cell": {"a": 6.238, "c": 26.666}, "sites": [["Rb", "3a", 0, 0, 0], ["Li", "3b", 0, 0, 0.5], ["Ga", "6c", 0, 0, 0.2471], ["Cl", "6c", 0, 0, 0.329], ["Cl", "18f", 0.0004, 0.3294, 0.8898]], "relaxed_in": "r²SCAN+rVV10", "starting_structure": "a calculated one from the Alexandria database"}, "ground_state": {"method": "r²SCAN+rVV10", "program": "dft", "energy_above_hull_meV_per_atom": 0, "magnetic_order": "none"}, "notes_on_the_results": {"notes": ["Two bands meet at the valence top, to within 5 meV."]}, "run_times": {"this_property": ["r²SCAN+rVV10 single point with band energies, 5 runs (12 atoms, 32 k-points): from 5 s (bands at 35 k-points) to 22 s (bands at 320 k-points) on 16 vCPUs, summing to 70 s.", "r²SCAN+rVV10 single point with band energies (12 atoms, 32 k-points, bands at 1 k-point): 4 s on 4 vCPUs (AMD EPYC).", "BoltzTraP2, band interpolation and Boltzmann transport (12 atoms, 9 bands, 536 irreducible k-points): 6 s on 4 vCPUs (Intel Xeon).", "Together these used 19 vCPU-minutes."]}}